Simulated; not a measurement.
{"material": "amorphous SiO₂/largely crystalline HfO₂ with an oxide layer of 75% Sn and 25% Ca", "family": "dipole layers between amorphous silica and largely crystalline hafnia", "design": {"dopant": "Ca", "codopant": "Sn", "share": 75}, "added_cations_1e14_per_cm2": {"Ca": 1.81, "Sn": 5.44}, "method": "Learned potentials made this structure. NEP89 quenched the two films, and PET-MAD relaxed them, and then, with every mass set to 25 u, melted the middle of the stack at 5000 K, held it at 3200 K for 4.5 ps, cooled it to 1400 K in 9 ps and then to 100 K, and relaxed it. r²SCAN at 500 eV (PAW, Γ point, dipole correction) then relaxed it for up to 12 steps, towards 0.12 eV/Å. Atoms tagged 0 stayed where the potentials put them, and those tagged 2 moved as one body. The undoped stacks' and crystalline oxides' values were calculated beforehand in the DFT code, with the same PAW files. A threshold shift is the vacuum step of a blank, which is the same stack with a layer of HfO₂, less this stack's.", "check_against_measurements": "This method missed its check: for six elements, differences between mean shifts were 0.32 V off, where 0.25 was allowed and predicting no change gives 0.44. That supports a large change's direction, and not its size. The other quantities are unchecked. No measured shift was compared for Ca. No measured shift was compared for Sn.", "limits": "There is no silicon channel, gate metal or fixed charge, and the layer was put at the interface by hand. The potentials have no explicit long-range electrostatics. PET-MAD's energies favour large dipoles more than r²SCAN's do, so it probably exaggerates differences between layers. The slab's free faces can set its gap. The melt's height is fixed by an assumed volume for each oxide, which the added thickness mostly repeats.", "note": "This is one small glass. Its step scatters from glass to glass by 0.6 to 1.2 V, depending on the layer, so only the mean of many is a prediction. A state's shares are as the DFT code divides it among the atoms, and another division would give other shares.", "zero_of_the_shifts": "The blank only adds HfO₂ to HfO₂, which should shift nothing, yet its vacuum step lies 0.26 ± 0.05 V from that of the stack with no layer, for an unknown cause. So the zero of these shifts is unsure by about that much, and those from the blank were mostly more negative than the measured ones. This layer's mean shift is negative from the blank and positive from the stack with no layer, so the calculation doesn't show which way it moves a threshold.", "threshold_shift_of_all_cells_V": {"mean": -0.205, "standard_error": 0.081, "cells": 120, "mean_from_the_stack_with_no_layer": 0.043}, "r2SCAN": {"vacuum_step_hafnia_less_silica_eV": -3.214, "slab_gap_eV": 0.54, "highest_filled_state_shares": {"O": 0.95, "Si": 0.03, "Hf": 0.0, "Sn": 0.0, "Ca": 0.01}, "lowest_empty_state_shares": {"O": 0.54, "Si": 0.0, "Hf": 0.06, "Sn": 0.4, "Ca": 0.0}, "threshold_shift_V": 1.518, "largest_force_left_eV_per_angstrom": 0.072, "dopants": {"Ca": {"effective_coordination_number": 4.74, "oxygen_bond_angstrom": 2.337, "share_of_its_oxygens_on_Si": 0.44, "share_of_its_oxygens_on_Hf": 0.44}, "Sn": {"effective_coordination_number": 5.09, "oxygen_bond_angstrom": 2.029, "share_of_its_oxygens_on_Si": 0.31, "share_of_its_oxygens_on_Hf": 0.69}}, "Si_O_Si_bridges": 41, "oxygens_on_one_Si": 14, "O_O_bonds": 0}, "structure_from_the_learned_potentials": {"cell_angstrom": [10.5, 10.5, 29.0], "elements": "O O O O O Si Si O O O O O O O Si O O Si O O O Si Si Si Si O O Si O O O Si O Si O O O O O O O Si O O O Si O Si O O Si Si O O Si O Si O O Si Si O O O Si O Si O O Si O Si O O O O Hf Hf O Hf Hf O O O O O O O O Hf O O Hf Hf O Hf O Hf Hf O O O Hf O Hf Hf O Hf O Hf O O O O Hf O Hf Hf O Hf O Hf O Hf O O O O O O O O O O O O O O O Hf Hf Hf O O Sn O O O Ca O O Sn O O O O Ca O O O Sn O O Sn Sn Sn", "tags": "0001000011000001111000010111010011111001001001101011111011010011100111102112122122111112222121222111112112221121221212221112111222121122212121121111111111111111111111", "positions_angstrom": [[8.595, 2.858, 5.094], [7.49, 2.323, 7.404], [4.572, 2.184, 7.688], [3.975, 6.873, 12.358], [8.938, 7.068, 8.345], [7.246, 3.088, 5.995], [4.482, 1.883, 6.099], [7.182, 4.684, 6.277], [7.588, 3.42, 11.718], [4.728, 0.139, 9.349], [0.291, 10.341, 7.758], [3.583, 8.041, 5.642], [9.866, 8.601, 6.052], [5.073, 6.066, 6.206], [10.054, 2.414, 5.696], [10.046, 4.344, 11.485], [1.099, 6.088, 12.608], [4.74, 1.722, 9.214], [3.508, 2.335, 10.084], [5.875, 2.416, 5.415], [7.478, 7.368, 6.243], [3.532, 6.531, 6.246], [8.811, 2.454, 8.326], [4.364, 8.368, 11.89], [6.568, 6.095, 6.78], [8.769, 3.714, 9.289], [2.213, 9.991, 10.17], [3.026, 0.98, 16.194], [2.935, 6.519, 7.766], [3.631, 4.903, 9.578], [10.207, 0.818, 5.358], [3.209, 9.513, 6.229], [2.207, 3.998, 11.602], [8.606, 8.863, 11.139], [1.027, 8.719, 12.172], [1.535, 0.935, 12.308], [9.011, 1.151, 9.233], [2.65, 5.409, 5.432], [6.499, 6.269, 8.401], [6.08, 2.315, 9.92], [4.184, 0.282, 5.854], [2.167, 3.931, 5.973], [1.168, 5.594, 9.785], [8.343, 9.506, 7.871], [10.048, 2.59, 7.306], [7.686, 6.808, 9.389], [5.73, 1.614, 12.513], [9.527, 10.202, 8.768], [7.971, 5.729, 10.54], [0.786, 3.398, 5.27], [3.581, 3.811, 10.742], [1.922, 9.994, 11.813], [9.781, 9.301, 10.072], [4.242, 8.328, 10.245], [0.974, 5.072, 11.346], [2.064, 4.099, 7.607], [3.535, 9.526, 9.392], [5.81, 8.707, 12.556], [1.741, 9.798, 5.634], [8.599, 4.281, 10.783], [8.673, 8.107, 7.076], [3.147, 9.31, 7.832], [8.959, 7.783, 12.268], [6.263, 2.685, 16.514], [0.325, 10.49, 15.453], [3.262, 2.797, 5.568], [2.335, 5.307, 8.678], [7.43, 8.177, 10.194], [1.037, 9.492, 16.59], [6.12, 2.789, 11.483], [3.436, 9.586, 12.442], [0.245, 10.005, 6.168], [3.91, 2.744, 23.84], [5.01, 2.795, 20.205], [4.939, 8.068, 18.146], [1.469, 2.743, 23.9], [8.864, 1.017, 19.779], [2.618, 4.493, 23.475], [9.118, 7.992, 21.886], [0.914, 9.628, 18.571], [0.03, 6.242, 22.376], [9.159, 9.748, 23.836], [2.293, 7.722, 18.059], [10.28, 7.914, 18.429], [8.552, 3.549, 15.231], [3.1, 4.388, 14.269], [7.12, 0.402, 14.762], [9.158, 2.747, 23.838], [6.717, 2.745, 23.893], [2.617, 0.992, 23.474], [6.398, 0.995, 22.075], [7.482, 8.162, 18.185], [7.864, 4.494, 23.467], [3.684, 4.495, 19.785], [1.468, 9.741, 23.899], [0.031, 2.744, 22.37], [9.121, 1.001, 21.882], [7.926, 1.765, 15.866], [3.73, 0.984, 19.771], [7.654, 0.945, 18.017], [3.77, 2.236, 15.639], [0.018, 1.001, 18.543], [2.617, 7.991, 23.476], [7.742, 2.681, 20.06], [8.707, 5.248, 16.143], [5.28, 6.245, 22.366], [6.394, 4.495, 22.076], [7.865, 7.994, 23.468], [2.538, 9.748, 19.746], [6.324, 2.774, 18.474], [3.87, 0.995, 21.888], [9.619, 6.471, 14.946], [6.718, 6.245, 23.892], [3.911, 9.747, 23.846], [8.79, 7.981, 19.788], [3.869, 7.999, 21.889], [3.68, 7.925, 19.769], [7.867, 0.995, 23.466], [1.146, 0.994, 22.084], [0.033, 9.742, 22.369], [5.002, 6.304, 20.168], [8.844, 4.493, 19.699], [2.491, 6.219, 20.044], [5.28, 2.744, 22.367], [10.191, 6.155, 20.263], [7.669, 6.198, 19.76], [10.047, 5.023, 17.858], [1.144, 4.495, 22.089], [1.47, 6.242, 23.906], [3.913, 6.245, 23.842], [7.692, 9.83, 20.057], [6.718, 9.745, 23.894], [2.473, 1.214, 17.802], [10.185, 9.699, 20.245], [9.115, 4.5, 21.883], [3.866, 4.499, 21.886], [9.159, 6.244, 23.847], [10.295, 2.973, 20.085], [1.146, 7.989, 22.087], [6.313, 9.78, 18.597], [5.279, 9.746, 22.37], [2.966, 8.233, 16.191], [5.052, 4.587, 18.245], [6.396, 7.996, 22.077], [0.976, 6.2, 18.658], [1.71, 0.871, 15.173], [5.02, 9.679, 20.228], [6.852, 5.969, 16.418], [4.741, 4.292, 15.793], [4.896, 3.873, 11.695], [1.748, 7.654, 14.698], [10.445, 7.776, 13.571], [2.564, 2.651, 20.022], [8.103, 10.281, 11.744], [4.002, 6.716, 15.552], [7.802, 4.129, 18.041], [2.634, 2.334, 13.51], [3.78, 10.034, 16.2], [9.792, 1.062, 16.048], [10.092, 9.568, 14.404], [6.619, 10.416, 12.967], [2.103, 4.434, 18.235], [5.121, 0.966, 18.376], [6.252, 6.396, 18.259], [1.168, 2.668, 18.599], [2.863, 6.216, 13.802]]}, "structure_after_r2SCAN": {"cell_angstrom": [10.5, 10.5, 29.0], "elements": "O O O O O Si Si O O O O O O O Si O O Si O O O Si Si Si Si O O Si O O O Si O Si O O O O O O O Si O O O Si O Si O O Si Si O O Si O Si O O Si Si O O O Si O Si O O Si O Si O O O O Hf Hf O Hf Hf O O O O O O O O Hf O O Hf Hf O Hf O Hf Hf O O O Hf O Hf Hf O Hf O Hf O O O O Hf O Hf Hf O Hf O Hf O Hf O O O O O O O O O O O O O O O Hf Hf Hf O O Sn O O O Ca O O Sn O O O O Ca O O O Sn O O Sn Sn Sn", "tags": "0001000011000001111000010111010011111001001001101011111011010011100111102112122122111112222121222111112112221121221212221112111222121122212121121111111111111111111111", "positions_angstrom": [[8.595, 2.858, 5.094], [7.49, 2.323, 7.404], [4.572, 2.184, 7.688], [3.984, 6.884, 12.389], [8.938, 7.068, 8.345], [7.246, 3.088, 5.995], [4.482, 1.883, 6.099], [7.182, 4.684, 6.277], [7.573, 3.441, 11.727], [4.745, 0.134, 9.364], [0.291, 10.341, 7.758], [3.583, 8.041, 5.642], [9.866, 8.601, 6.052], [5.073, 6.066, 6.206], [10.054, 2.414, 5.696], [10.038, 4.339, 11.493], [1.097, 6.08, 12.605], [4.74, 1.716, 9.205], [3.508, 2.328, 10.088], [5.875, 2.416, 5.415], [7.478, 7.368, 6.243], [3.532, 6.531, 6.246], [8.811, 2.454, 8.326], [4.367, 8.376, 11.899], [6.568, 6.095, 6.78], [8.758, 3.715, 9.293], [2.236, 10.011, 10.177], [3.12, 0.984, 16.15], [2.935, 6.519, 7.766], [3.632, 4.906, 9.583], [10.207, 0.818, 5.358], [3.209, 9.513, 6.229], [2.211, 4.002, 11.608], [8.608, 8.867, 11.114], [1.075, 8.705, 12.164], [1.529, 0.929, 12.335], [9.012, 1.15, 9.238], [2.65, 5.409, 5.432], [6.499, 6.269, 8.401], [6.074, 2.326, 9.916], [4.184, 0.282, 5.854], [2.167, 3.931, 5.973], [1.168, 5.588, 9.791], [8.343, 9.506, 7.871], [10.048, 2.59, 7.306], [7.686, 6.81, 9.382], [5.737, 1.613, 12.509], [9.527, 10.202, 8.768], [7.983, 5.745, 10.548], [0.786, 3.398, 5.27], [3.577, 3.805, 10.73], [1.938, 10.006, 11.81], [9.795, 9.294, 10.069], [4.236, 8.328, 10.263], [0.964, 5.061, 11.341], [2.064, 4.099, 7.607], [3.545, 9.527, 9.385], [5.808, 8.706, 12.595], [1.741, 9.798, 5.634], [8.592, 4.288, 10.777], [8.673, 8.107, 7.076], [3.147, 9.31, 7.832], [8.964, 7.813, 12.274], [6.34, 2.678, 16.488], [0.391, 10.521, 15.428], [3.262, 2.797, 5.568], [2.335, 5.307, 8.678], [7.422, 8.179, 10.196], [1.091, 9.52, 16.574], [6.118, 2.794, 11.471], [3.455, 9.609, 12.456], [0.245, 10.005, 6.168], [3.947, 2.726, 23.808], [5.05, 2.784, 20.174], [4.988, 8.043, 18.119], [1.505, 2.725, 23.869], [8.919, 1.009, 19.734], [2.655, 4.474, 23.443], [9.155, 7.974, 21.854], [0.971, 9.59, 18.539], [0.066, 6.224, 22.344], [9.196, 9.729, 23.804], [2.331, 7.717, 18.035], [10.324, 7.897, 18.405], [8.637, 3.549, 15.214], [3.05, 4.382, 14.338], [7.195, 0.408, 14.714], [9.195, 2.729, 23.807], [6.754, 2.726, 23.862], [2.654, 0.974, 23.442], [6.434, 0.977, 22.043], [7.525, 8.13, 18.17], [7.901, 4.476, 23.436], [3.725, 4.47, 19.752], [1.505, 9.723, 23.867], [0.068, 2.726, 22.338], [9.157, 0.982, 21.851], [8.002, 1.76, 15.823], [3.79, 0.973, 19.728], [7.732, 0.926, 17.98], [3.898, 2.198, 15.55], [0.099, 0.97, 18.54], [2.654, 7.973, 23.444], [7.798, 2.659, 20.036], [8.756, 5.255, 16.101], [5.316, 6.227, 22.334], [6.43, 4.477, 22.045], [7.901, 7.975, 23.436], [2.603, 9.738, 19.695], [6.382, 2.765, 18.429], [3.907, 0.977, 21.857], [9.651, 6.504, 14.932], [6.754, 6.227, 23.86], [3.947, 9.729, 23.814], [8.835, 7.973, 19.756], [3.906, 7.98, 21.857], [3.732, 7.915, 19.733], [7.904, 0.977, 23.434], [1.183, 0.975, 22.053], [0.07, 9.724, 22.338], [5.05, 6.282, 20.145], [8.902, 4.48, 19.663], [2.54, 6.21, 20.009], [5.317, 2.726, 22.335], [10.255, 6.14, 20.239], [7.718, 6.176, 19.728], [10.08, 5.054, 17.825], [1.181, 4.477, 22.057], [1.507, 6.224, 23.875], [3.95, 6.227, 23.811], [7.744, 9.819, 20.021], [6.755, 9.727, 23.862], [2.579, 1.265, 17.762], [10.232, 9.672, 20.221], [9.152, 4.482, 21.852], [3.903, 4.48, 21.854], [9.196, 6.226, 23.816], [10.351, 2.957, 20.048], [1.182, 7.97, 22.055], [6.377, 9.772, 18.554], [5.316, 9.727, 22.339], [3.016, 8.208, 16.148], [5.096, 4.57, 18.22], [6.432, 7.977, 22.045], [1.027, 6.185, 18.62], [1.783, 0.891, 15.163], [5.082, 9.657, 20.194], [6.878, 5.942, 16.4], [4.825, 4.293, 15.705], [4.876, 3.857, 11.711], [1.756, 7.618, 14.718], [10.47, 7.804, 13.538], [2.596, 2.623, 20.012], [8.11, 10.297, 11.71], [4.042, 6.694, 15.542], [7.858, 4.118, 18.02], [2.687, 2.329, 13.448], [3.836, 10.018, 16.209], [9.876, 1.094, 16.059], [10.139, 9.591, 14.405], [6.637, 10.417, 12.927], [2.136, 4.412, 18.235], [5.194, 0.952, 18.356], [6.29, 6.379, 18.225], [1.226, 2.637, 18.558], [2.844, 6.181, 13.776]]}, "run_times": ["melt and quench of 2 cells with the learned potential PET-MAD, 64 runs (166 atoms): 2,030 to 5,473 s each on 4 vCPUs (AMD EPYC, Intel Xeon).", "r²SCAN relaxation, 126 runs (166 atoms): 122 to 878 s each on 16 vCPUs (AMD EPYC, Intel Xeon).", "HSE06 single point, 4 runs (166 atoms): 543 to 712 s each on 16 vCPUs (AMD EPYC, Intel Xeon)."]}